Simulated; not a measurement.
{"film": "amorphous In–Ga–Zn oxide (In:Ga:Zn = 2:1:2)", "defect": "one added F", "series": "Added F atoms in amorphous In–Ga–Zn oxide (In:Ga:Zn = 2:1:2), from site to site", "method": "Plane-wave PAW DFT in our DFT code, at the one k-point (¼, ¼, ¼) and at the film's own fixed lattice. r²SCAN found the structures, with the middle of a smooth cutoff at 330 eV in the searches and then at 540 eV. HSE06, DD-PBE0 and HISS are single points at those structures, at 510 eV. DD-PBE0 has 1/ε∞ = 0.265 of exact exchange, by the film's calculated ε∞, and HISS is a double range-separated hybrid. An even number of electrons was relaxed without spin, and then tested for a lower magnetic state in r²SCAN, but not in the hybrids. \"HSE06, relaxed\" is no single point, but has each structure converged again in HSE06. At each charge DFT relaxed starting structures about the site. Where a first round of those gave a form of the wanted sort, with an even number of electrons, a learned potential proposed more. The lowest form of that sort was taken, which needn't be the lowest in the cell. Where hops were searched, it then settled, step by step, into any lower minimum that it reaches with its charge kept, either over less than 0.2 eV or, if that minimum is no hop away, by a way no higher than its lowest hop. The film wasn't annealed about it. Only the ion F⁻ was searched, between the film's atoms or in the place of an O that it pushes out. The first starts lay within about 3.5 Å of the chosen O, and were followed wherever they relaxed to. A formation energy has the Fermi level at the same method's conduction edge, counts F from ½F₂ at rest, and has Kumagai and Oba's correction for a charge's images. The edges are from a 2×2×2 mesh through Γ. Electrons that spread over more than a quarter of the atoms are the band's, and give no value. Atoms' charges and spins, lengths and harmonic wavenumbers are r²SCAN's, the last with all but the defect's own atoms held. A free energy adds the ideal gases, those atoms' modes and an O₂'s spin states, less the chosen O's three modes for each O of the film that those atoms include or replace, and no other change in the film's vibrations or edges. To see whether the glass itself had relaxed, each of r²SCAN's forms was undone and relaxed, which can miss a gain. A form one hop away wasn't, and may include one. It's the end of a hop that was recorded, and others may end lower. In, Ga and Zn count as bonded to O, F or N within 2.65, 2.35 and 2.5 Å, and to Cl within 0.35 more. Two anions are bonded within 2.1 Å, or 2.3 with Cl. A metal's count of O leaves out an added O₂. Its bond to O is broken or made if it passes that length by 0.15 Å on both sides. Coordinates are in Å from the middle of the defect's anions, or from the O that has most of a lone hole, as are a form's distances to the chosen site and to other forms. The film's change leaves out any atom that is added or taken out, with its bonds.", "film's_making": "The film is modelled by 7 cubic, periodic and stoichiometric cells of 161 atoms, with no surface and no hydrogen of their own. A learned potential cooled each from a melt, at 10 K/ps from 1,900 to 700 K, at no pressure. 1 more of this film's cells was dropped for beginning to crystallise. r²SCAN relaxed the cells to zero pressure, though a cube keeps a shear stress of about 1 GPa, and aged them: it put a vacancy (neutral, and +2) or a proton at each O, or a hydride beside each metal atom, relaxed, undid that and relaxed again, and kept any form that was over 0.04 eV lower with no O–O or metal–metal bond. A wider search can still find lower ones. A sputtered or ALD film isn't made so, and its structure may differ.", "known_errors": "At 30 sites of ten such defects in three compositions, r²SCAN's search was repeated with up to twice the starts and other random shakes. Of their 55 forms, 51 kept their energy within 0.05 eV. The other four differed by 0.3 to 0.5 eV (20 to 35% of r²SCAN's mean gap), two each way, so a search can miss a lower form. In cells four times as large, relaxed again in r²SCAN at the lower cutoff and with no new search, 55 formation energies moved by 0.13 eV, and 39 levels by 0.12 (root mean squares; both about 9% of that gap). Those of charged added O, of two holes and of two trapped electrons moved by up to 0.5. At the same structures, 16 r²SCAN levels differed in VASP by 0.04 eV, and 47 formation energies by 0.08 (root mean squares; 3 and 6% of that gap).", "lab_check": "No energy or level of this defect in an amorphous film was compared with a measurement, so those and their trends with composition are unchecked. In crystals, the enthalpies of making ZnF₂ and GaF₃ from their metals' oxides and F₂, with O₂ given off, were compared with measured ones, at 298 K and with r²SCAN's harmonic modes. HSE06's were 2.5% off (0.05 eV for each F; a root mean square), within our bar of 0.2 eV, r²SCAN's and DD-PBE0's 3%, and HISS's 6%. HSE06's gap of amorphous InGaZnO₄ is 21% under measured ones, and DD-PBE0's and HISS's are 8 to 9% over.", "cell": {"atoms": "In28 Ga14 Zn28 O91", "side_Å": 12.62, "film's_density_g/cm³": 6.03}, "site": "cell 3, site 140, an O that was chosen at random, apart from its cell's others", "cell's_gap_eV": {"r²SCAN": 1.2, "HSE06": 2.32, "DD-PBE0": 3.15, "HISS": 3.23, "HSE06, relaxed": 2.36}, "calculated_static_permittivity_in_the_correction": 13.2, "charges": [{"charge": "−1", "starting_structures": "45", "it_is": "a fluoride ion", "its_anions": [{"atom": "F", "its_metals_(and_how_many_O_each_has)": "Ga at 1.95 Å (4 O), Zn at 1.95 Å (3 O), Zn at 2.25 Å (4 O)", "Bader_charge_e": -0.79}], "from_the_chosen_site_Å": 3.23, "film's_change": {"furthest_move": "Zn by 1.24 Å", "move_over_0.5_Å": "2 Zn, 4 O and 1 In", "bonds_broken": "1 In–O and 5 Zn–O", "bonds_made": "3 In–O and 3 Zn–O"}, "atoms_within_3.5_Å_xyz": "F 0.00 0.00 0.00; Ga -0.76 1.49 0.99; Zn 0.86 -1.67 0.50; Zn -0.42 1.06 -1.94; O -0.07 2.43 -0.52; O -1.09 0.13 2.31; O -1.85 -0.41 -2.00; O 0.75 -2.47 -1.29; O 1.93 -1.08 2.03; O 2.76 1.25 0.11; O -0.49 -2.88 1.13; O 1.06 0.43 -2.92; O -2.63 1.68 0.74; Zn 1.75 -1.24 -2.41; Zn -1.35 -1.87 2.43; In -1.63 -2.58 -1.58; Zn 1.84 2.89 -0.48; Zn -3.06 1.10 -1.22", "its_own_atoms'_wavenumbers_cm⁻¹": [471, 310, 161], "formation_energy_eV": {"r²SCAN": -2.77, "HSE06": -2.53, "DD-PBE0": -2.89, "HISS": -2.96, "HSE06, relaxed": -2.56}, "of_which_the_images'_correction_in_r²SCAN_eV": 0.05, "to_add_for_a_free_energy_eV": {"against": "1 bar of F₂"}}], "notes": ["At charge −1, the film doesn't go back once the defect is undone, but in r²SCAN stays 0.09 eV over where it began."], "note_on_the_runs": "A run of rough relaxations has up to four, with the time of all and the steps of the longest.", "run_times": ["rough r²SCAN relaxations of a search, in our DFT code, 14 runs (161 to 162 atoms): 196 to 1,014 s each on 4 vCPUs (AMD EPYC, Intel Xeon).", "relaxations with a learned potential, and not DFT (162 atoms): 7 s on one shared H100.", "r²SCAN relaxation and single point, in our DFT code, 3 runs (161 to 162 atoms): 168 to 232 s each on 8 vCPUs (AMD EPYC).", "single points in HSE06, DD-PBE0, HISS, with the search for lower states, in our DFT code (162 atoms): 40 s on one H100.", "HSE06 relaxation and single point, in our DFT code (162 atoms): 22 s on one H100.", "r²SCAN force constants by finite differences, in our DFT code, 2 runs (161 to 162 atoms): 159 to 181 s each on 8 vCPUs (AMD EPYC).", "the molecule F₂ in each method, with its modes, in our DFT code (2 atoms): 199 s on 8 vCPUs (AMD EPYC).", "rough r²SCAN relaxations of a search, in our DFT code (161 atoms): 42 s on 8 vCPUs (AMD EPYC).", "single points in HSE06, DD-PBE0, HISS, with the search for lower states, in our DFT code (161 atoms): 58 s on one H200.", "HSE06 relaxation and single point, in our DFT code (161 atoms): 19 s on one H200.", "single points in r²SCAN, HSE06, DD-PBE0, HISS, with the search for lower states, in our DFT code (161 atoms): 119 s on one H200.", "single points in HSE06, with the search for lower states, in our DFT code (161 atoms): 34 s on one H200."]}